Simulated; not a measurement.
{"formula": "HfSiO4", "space_group": "I4_1/amd", "property": "point defect", "of": {"defect": "Al on Hf's site"}, "method": {"name": "HSE06 supercell at one k-point, with the atoms relaxed from where r²SCAN left them after a search in PBEsol, and corrected for its size, with r²SCAN's changes of energy in a larger supercell of 252 atoms", "program": "VASP 6.6.1, with our DFT code for the band gap and the permittivities, and pydefect 0.10.1 for the correction", "known_error": "Only two deep acceptors' levels were checked, which were 0.06 and 0.13 eV deeper than measured; it binds localised holes less deeply than our study in r²SCAN, by up to 2 eV in the widest gaps; those tests had no larger supercell and no relaxation in the hybrid."}, "notes": ["Charges from +1 to −1 were calculated, in a supercell of 96 atoms whose images lie 11.1 Å apart. There, at one mean-value k-point, away from Γ, VASP relaxed twelve defect structures with PBEsol, and then, with r²SCAN, the best at each charge that the defect held. A relaxation stops, often at its first step in the second functional, once it is predicted to gain under 4 meV more in the first or 8 meV in the second, and that gain is counted. One that runs out of steps may have up to 50 meV left. The size correction (after Kumagai and Oba) uses a static permittivity of 11.6.", "This Al has no valence electron left to give once the defect's charge is −1, so at +1 the further holes are on the host's atoms, some of which may have formed a new bond. Only the nearest neighbours are listed, so longer bonds may be left out.", "The remaining notes are on the crystal's structure and ground state.", "The gap in r²SCAN is typically 20 to 30% too narrow, by our tests."], "caution": "Some of these results are doubtful; see the notes after them.", "structure": {"origin_choice": 2, "cell": {"a": 6.582, "c": 5.971}, "sites": [["Hf", "4a", 0, 0.75, 0.125], ["Si", "4b", 0, 0.25, 0.375], ["O", "16h", 0, 0.0654, 0.1949]], "relaxed_in": "r²SCAN", "starting_structure": "a measured one from the Crystallography Open Database"}, "values": {"host_band_gap_eV": 7.23, "stable_charges": [1, -1], "transition_levels": [{"charges": "+1/-1", "above_valence_band_eV": 0.98, "below_conduction_band_eV": 6.26}]}, "ground_state": {"method": "r²SCAN", "program": "our DFT code", "energy_above_hull_meV_per_atom": 0, "magnetic_order": "none"}, "notes_on_the_results": {"notes": ["VASP then relaxed the perfect cell and three of the defect's structures in HSE06, on the same lattice. The perfect cell's atoms moved by up to 0.01 Å, which gained 0.01 eV, and the defect's structures were given the same moves beforehand. The valence-band top is the perfect cell's highest level, moved by r²SCAN's step from its k-point to the true top. The gap of 7.23 eV is HSE06's by our DFT code on r²SCAN's structure, less the 0.01 eV by which relaxing narrowed it at the cell's k-point. These values leave out spin–orbit coupling, which hardly changes the ground state's gap.", "With r²SCAN, VASP also relaxed the states that are stable or nearly so in a larger supercell, of 252 atoms whose images lie 14.5 Å apart, and corrected them likewise. That changed their energies by −0.02 eV at +1, −0.07 eV at 0 and −0.08 eV at −1. HSE06 wasn't run in that cell, and its energies at those charges are given the same changes.", "As the Fermi level rises through the gap, the defect's charge goes from +1 to −1. (+1/−1) lies 0.98 eV above the valence-band top and 6.26 eV below the conduction-band bottom. It takes more than one electron at once (negative U), and there the charge 0 lies 0.16 eV higher.", "Counting from the valence-band top, the study from r²SCAN's energies, in HSE06's gap of 7.24 eV on r²SCAN's structure, has (+1/0) unsettled at 0.34 eV; (0/−1) at 1.35 eV. That study's energy at a charge of 0 isn't plain r²SCAN's, whose self-interaction tends to spread a carrier. The trapped hole's energy is taken from its orbital, as calculated in the same structure without that carrier.", "At a charge of −1, it has 6 O at 1.98 to 2.19 Å, where Hf had 8 O at 2.12 to 2.26 Å (of which 2 O are now 2.47 to 2.52 Å away). At a charge of +1, it has 6 O at 1.87 to 2.13 Å, where Hf had 8 O at 2.12 to 2.26 Å (of which 2 O are now 2.67 to 2.90 Å away), and lies 0.5 Å off the site, and one O atom has moved 1.0 Å off its site.", "The defect's own relaxation in HSE06 gained 0.05 eV at +1, 0.01 eV at 0 and 0.01 eV at −1. With self-interaction taken out, the study in r²SCAN traps a hole 1.35 eV from the valence-band top, at a charge of 0. Methods can differ by half an eV or more on such a carrier, even on one structure.", "The following capture's numbers are only for information, and aren't settled, since one of its two states isn't counted as stable. At a charge of 0 the defect can capture an electron from the conduction-band bottom, which frees 6.42 eV. The atoms then move, by 3.5 amu^½ Å in mass-weighted distance, and give 1.26 eV to phonons, so the emission peaks at 5.16 eV. Of that relaxation, 0.35 eV is the correction for the cell's size, mostly for the ions' polarisation beyond it. The motion and its forces are only those within the cell. By the forces that set off that motion, the phonons' mean energy is 76 meV, and so the Huang–Rhys factor is 17. That makes the band 0.73 eV wide at half its height in the cold, and 0.77 eV at 300 K. The two states' parabolas cross 5.3 eV up, which is the classical barrier to capture without light. Any error in HSE06's gap passes into these energies. This capture is at the level (0/−1), 0.82 eV above the valence-band top and 6.42 eV below the conduction-band bottom. That isn't among the levels above, since the state at a charge of 0 misses being stable by 0.16 eV where it comes nearest. In that state, with one unpaired electron and 65% of the atoms' spin on one O, it has 6 O at 1.92 to 2.09 Å, where Hf had 8 O at 2.12 to 2.26 Å (of which 2 O are now 2.56 to 2.89 Å away), and lies 0.4 Å off the site.", "HSE06 often makes so wide a gap too narrow, by a few tenths of an eV or, in the widest, by over 2 eV, so levels may lie further from one edge or both than is given, and one just inside the true gap may be missed."]}, "run_times": {"this_property": ["Our DFT code, r²SCAN single point (12 atoms, 4×4×4 k-mesh): 4 s on 4 vCPUs (AMD EPYC 9R45).", "Our DFT code, HSE06 single point with band energies (12 atoms, 45 k-points, bands at 6 k-points): 41 s on 16 vCPUs (AMD EPYC).", "Our DFT code, r²SCAN single point with band energies (12 atoms, 192 k-points, bands at 4 k-points): 10 s on 4 vCPUs (AMD EPYC).", "Our DFT code, r²SCAN DFPT Γ-point phonons, permittivity and Born charges with their ground state (12 atoms, 4×4×4 k-mesh, further k-points of its own for the field's response): 31 s on 4 vCPUs (AMD EPYC 9R45).", "pydefect, finite-size charge corrections, 26 runs: 1 to 5 s each on 4 vCPUs, summing to 68 s.", "Its runs, timed or not, include those on the perfect crystal, and the semilocal search for the defect's structures."]}}